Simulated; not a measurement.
{"formula": "ScAl7N8", "space_group": "Cm", "property": "a dopant's or impurity's charge states, levels and formation energy", "of": {"defect": "Cl on N's site", "site": ["N", "2a", 0.7005, 0, 0.0034]}, "series": ["Guests on N's site in ScAl7N8 (Cm)", "Cl on N's site in different crystals"], "results": {"r²SCAN": {"method": {"name": "r²SCAN supercell at one k-point, searched from several starting structures in PBEsol, corrected for its size, and set against HSE06's band edges, with the energies of the states that are stable or nearly so from a larger supercell of 128 atoms", "program": "VASP 6.6.1 for the supercells and the alignment of the band edges, and our DFT code for the host's permittivities, gap in HSE06 and competing phases, with our own scripts for the search, the relaxations and the size correction", "known_error": "As it's run here, against 16 measured levels of s and p elements on a site (12 in Si or Ge), this method was 0.09 eV off on average, or 7% of the gap (34% at worst), where guessing mid-gap is 31% off. That passed our mark. It gave no value for 2 more. The tests of the method as it's run here weren't blind: the calculation, and our rules for which values count, were refined after results on those cases had been seen, though nothing was fitted to them. Formation energies were checked only for 8 interstitial 3d metals in Si, and were 0.43 eV (16%) from measured ones on average, and mostly too low.", "formation_energies": "They are VASP's, all lowered by 0.17 eV, which is our DFT code's difference from it on single points at a charge of +2, each with its own elements. That is because VASP's PAW files here are lighter."}, "values": {"host_band_gap_in_HSE06_eV": 5.35, "stable_charges": [2, 1, 0, -1], "transition_levels": [{"charges": "+2/+1", "rests_on": "the carrier's orbital in the distorted cell without it, which avoids self-interaction", "above_valence_band_eV": 4.6, "below_conduction_band_eV": 0.75, "kind": "electron localised at the defect"}, {"charges": "+1/0", "above_valence_band_eV": null, "below_conduction_band_eV": null}, {"charges": "0/-1", "above_valence_band_eV": 5.21, "below_conduction_band_eV": 0.14}], "formation_energy_with_fermi_level_at_valence_band_top_eV": {"+2": -3.52, "+1": 1.08, "0": 6.13, "-1": 11.33, "-2": 16.88, "-3": 22.82}, "formation_energy_with_fermi_level_in_mid_gap_eV": 1.83, "growth_for_these_energies": {"favours_the_defect": "most", "chemical_potentials_from_elements_at_0_K_eV": {"Cl": -2.82, "N": -3.05}, "in_equilibrium_with": ["the phases into which the crystal would decompose, in its place", "solid ScAl₃ from the Materials Project", "solid AlN from the Materials Project", "solid ScN from the Materials Project", "solid ScCl₃ from the Materials Project"]}, "unpaired_electrons": {"+2": 0, "+1": 1, "0": 0, "-1": 1}, "capture_of_a_carrier": {"charge_before": 1, "captures": "hole", "zero_phonon_line_eV": 4.6, "relaxation_energy_eV": 0.64, "mean_phonon_energy_meV": 84, "huang_rhys_factor": 7.6, "classical_barrier_to_nonradiative_capture_eV": 6.16, "emission_peak_if_radiative_eV": 3.96, "emission_width_at_300_K_eV": 0.57}}, "bader_charges": {"method": "Bader's partition of r²SCAN's density in our DFT code, on VASP's structures and spins, in units of e. They are usually much smaller than formal charges.", "by_the_cell's_charge": {"+2": {"guest": -0.98, "atom_that_it_replaces": -2.49, "nearest_neighbours": [{"element": "Sc", "count": 1, "mean_charge": 1.92, "in_the_perfect_crystal": 1.87}, {"element": "Al", "count": 4, "mean_charge": 2.49, "in_the_perfect_crystal": 2.5}]}, "0": {"guest": -1.1, "atom_that_it_replaces": -2.49, "nearest_neighbours": [{"element": "Al", "count": 4, "mean_charge": 2.23, "in_the_perfect_crystal": 2.5}]}, "−1": {"guest": -1.14, "atom_that_it_replaces": -2.49, "nearest_neighbours": [{"element": "Al", "count": 4, "mean_charge": 2.1, "in_the_perfect_crystal": 2.5}]}}}, "second_code": {"method": "Our DFT code repeated the stable states in r²SCAN as single points on VASP's structures and spins, with its own PAW files and its own energies of the elements. It then searched each for a lower electronic state, with the spin free and the atoms held. The structures, the band edges, any change in a larger supercell and any hydrogen-like estimate are taken from the first calculation, so those aren't checked. For a localised carrier only the closed shell at its structure was repeated, since its energy is taken from that.", "levels_above_valence_band": {"(+2/+1)": {"VASP_eV": 4.6, "dft_eV": 4.61, "difference_as_percent_of_the_gap": 0.2}, "(0/−1)": {"VASP_eV": 5.21, "dft_eV": 5.19, "difference_as_percent_of_the_gap": -0.2}}, "formation_energy_from_the_elements_in_mid_gap": {"VASP_eV": 2.21, "dft_eV": 2.05, "difference_as_percent": -7.5}, "search_by_charge": {"+2": "It found no state more than 0.05 eV lower.", "0": "It found no state more than 0.05 eV lower.", "−1": "It found no state more than 0.05 eV lower."}}, "g0w0": {"method": "Our DFT code ran G₀W₀ from r²SCAN, without spin–orbit coupling, on the host's own cell, with a k-mesh of 3×3×3, and on the defect's closed shells, with the supercell's 64 sites and one k-point. A closed shell's quasiparticle gives the level with the atoms held, and our own code corrects that for the cell's size, taking its charge as a point. VASP's energy of the relaxation that follows is added where an electron leaves, and subtracted where one arrives. A level that takes several electrons at once is the mean of its steps. These levels weren't converged in the cell's size or checked against measurements, and a d or f level can depend strongly on the functional from which G₀W₀ starts.", "host's_gap_eV": 5.98, "levels": {"(0/−1)": {"r²SCAN's_level_as_percent_of_HSE06's_gap": 97, "G₀W₀'s_level_above_its_valence_band_eV": 5.65, "as_percent_of_its_gap": 94, "steps": [{"from_charge": 0, "to_charge": -1, "G₀W₀'s_level_with_the_atoms_held_eV": 6.08, "r²SCAN's_relaxation_energy_in_the_first_supercell_eV": 0.64, "change_in_a_larger_supercell_eV": 0.21}]}}}}, "HSE06": {"method": {"name": "HSE06 supercell at one k-point, with the atoms relaxed from where r²SCAN left them after a search in PBEsol, and corrected for its size, with r²SCAN's changes of energy in a larger supercell of 128 atoms", "program": "Our DFT code, after the semilocal runs in VASP 6.6.1, with our own scripts for the search, the relaxations and the size correction", "known_error": "As it's run here, against 18 measured levels of s and p elements on a site (13 in Si or Ge), this method was 0.08 eV off on average, or 9% of the gap (36% at worst), and mostly too high, where guessing mid-gap is 32% off. That passed our mark. The tests of the method as it's run here weren't blind: the calculation, and our rules for which values count, were refined after results on those cases had been seen, though nothing was fitted to them."}, "values": {"host_band_gap_eV": 5.35, "stable_charges": [2, 0, -1], "transition_levels": [{"charges": "+2/0", "above_valence_band_eV": 4.74, "below_conduction_band_eV": 0.6}, {"charges": "0/-1", "above_valence_band_eV": 5.22, "below_conduction_band_eV": 0.12}]}}, "DD-RSH-CAM": {"method": {"name": "DD-RSH-CAM supercell at one k-point, with the atoms relaxed from where r²SCAN left them after a search in PBEsol, and corrected for its size, with r²SCAN's changes of energy in a larger supercell of 128 atoms", "program": "Our DFT code, after the semilocal runs in VASP 6.6.1, with our own scripts for the search, the relaxations and the size correction", "known_error": "As it's run here, against 16 measured levels of s and p elements on a site (13 in Si or Ge), this method was 0.10 eV off on average, or 10% of the gap (42% at worst), and mostly too high, where guessing mid-gap is 31% off. That passed our mark. It gave no value for 2 more. The tests of the method as it's run here weren't blind: the calculation, and our rules for which values count, were refined after results on those cases had been seen, though nothing was fitted to them."}, "values": {"host_band_gap_eV": 6.0, "stable_charges": [2, 0, -1], "transition_levels": [{"charges": "+2/0", "above_valence_band_eV": 5.33, "below_conduction_band_eV": 0.67}, {"charges": "0/-1", "above_valence_band_eV": 5.8, "below_conduction_band_eV": 0.2}]}}}, "agreement": "The functionals r²SCAN, HSE06 and DD-RSH-CAM agree that this defect can turn positive (a donor level) or negative (an acceptor level), but not on its charges: in r²SCAN it is stable at a charge of +2, +1, 0 and −1; in HSE06 and DD-RSH-CAM at +2, 0 and −1. A level counts here however deep it is, and needn't dope the crystal. Of the levels that can be compared, (0/−1) differs most: r²SCAN, HSE06 and DD-RSH-CAM put it 97%, 98% and 97% of the way up their gaps, and differ by 1% of the gap. Levels that aren't settled in r²SCAN are left out of this comparison, and may differ more. These results aren't independent: the hybrids start from r²SCAN's structures and spins, or from each other's, and try no other charge, and r²SCAN takes HSE06's band edges.", "formation_energy_from_the_elements_in_mid_gap": {"about": "The guest comes from its element at 0 K, and any atom that it replaces returns to its own, so no compound limits their chemical potentials. The Fermi level is in the middle of HSE06's gap, and each method has its own lowest charge there. The elements have r²SCAN's structures and magnetic orders in each method, but for weak moments and moves worth under 0.05 eV, and any change that r²SCAN found in a larger supercell is added in each. Unless it's noted otherwise, the r²SCAN and rev-vdW-DF2 values are VASP's, shifted by our DFT code's difference from it on single points in r²SCAN. The HSE06 value comes from the same code and supercells as its levels, with no dispersion forces. The rev-vdW-DF2 value comes from single points in VASP on r²SCAN's structures and spins, at each charge within 0.5 eV of the lowest in r²SCAN. HSE06's and rev-vdW-DF2's formation energies haven't been checked against measurements.", "r²SCAN": {"program": "VASP, shifted towards our DFT code", "charge": 2, "energy_eV": 2.05}, "HSE06": {"program": "our DFT code", "charge": 2, "energy_eV": 2.01, "by_charge_with_fermi_level_at_valence_band_top_eV": {"+2": -3.34, "0": 6.15, "−1": 11.37}}, "rev-vdW-DF2": {"program": "VASP, shifted towards our DFT code", "charge": 2, "energy_eV": 2.25}, "agreement": {"on_the_sign": "they agree", "spread_eV": 0.24, "spread_as_percent_of_the_mean_size": 11}}, "explaining_quantities": {"about": "These are for the first supercell, and the charges that came out stable, except those whose energy is only an estimate. Each functional relaxes from the last one's structure, and stops once it's predicted to gain under 8 meV more (16 in r²SCAN, after its first step), so distances may be a few hundredths of an Å off its own minimum, or still the last one's. One k-point can split bonds that should be equal, by as much as 6% for a soft centre in a narrow gap, and so a splitting of that size doesn't show a real distortion. A guest's move off its site may be false too. Orbitals are Kohn–Sham ones at the supercell's one k-point, which misses the band edges, and count from that functional's own valence-band top with no correction for the cell's charge, so they aren't transition levels. The nearest atoms needn't all be bonded.", "host_band_edges_on_r²SCAN's_structure_with_the_mean_potentials_aligned": {"r²SCAN": {"valence_band_top_eV": 0.0, "conduction_band_bottom_eV": 4.67}, "HSE06": {"valence_band_top_eV": -0.62, "conduction_band_bottom_eV": 4.72}}, "host_static_permittivity_in_r²SCAN_principal_values": [8.4, 8.5, 10.1], "r²SCAN": {"moments_and_shares": "within VASP's atomic spheres", "nearest_atoms_of_the_replaced_atom_Å": {"Al": [1.93, 1.93, 1.93, 1.95]}, "by_charge": {"+2": {"nearest_atoms_Å": {"Al": [2.32, 2.32, 2.32, 2.62]}, "guest_off_its_site_Å": 0.07, "largest_move_of_a_host_atom_Å": 0.74, "the_cell's_moment_μB": 0, "highest_filled_orbital": {"eV": -0.09, "percent_on_the_guest": 0}, "lowest_empty_orbital": {"eV": 4.92, "percent_on_the_guest": 0}}, "+1": {"nearest_atoms_Å": {"Al": [2.33, 2.33, 2.34, 2.65]}, "guest_off_its_site_Å": 0.06, "largest_move_of_a_host_atom_Å": 0.76, "percent_of_the_trapped_carrier_on_the_guest": 0}, "0": {"nearest_atoms_Å": {"Al": [2.2, 2.33, 2.46, 2.49], "N": [2.72]}, "guest_off_its_site_Å": 0.72, "largest_move_of_a_host_atom_Å": 0.95, "the_cell's_moment_μB": 0, "highest_filled_orbital": {"eV": 3.04, "percent_on_the_guest": 17}, "lowest_empty_orbital": {"eV": 4.66, "percent_on_the_guest": 2}}, "-1": {"nearest_atoms_Å": {"Al": [2.17, 2.38, 2.37, 2.54]}, "guest_off_its_site_Å": 0.8, "largest_move_of_a_host_atom_Å": 1.01, "the_cell's_moment_μB": 1, "moment_on_the_guest_μB": 0.02, "highest_filled_orbital": {"eV": 3.66, "percent_on_the_guest": 5}, "lowest_empty_orbital": {"eV": 4.55, "percent_on_the_guest": 3}}}}, "HSE06": {"moments_and_shares": "Hirshfeld's and Voronoi's, in our DFT code", "nearest_atoms_of_the_replaced_atom_Å": {"Al": [1.93, 1.93, 1.93, 1.96]}, "by_charge": {"+2": {"nearest_atoms_Å": {"Al": [2.34, 2.34, 2.34, 2.62]}, "guest_off_its_site_Å": 0.08, "largest_move_of_a_host_atom_Å": 0.74, "the_cell's_moment_μB": 0, "highest_filled_orbital": {"eV": -0.15, "percent_on_the_guest": 0}, "lowest_empty_orbital": {"eV": 5.78, "percent_on_the_guest": 1}}, "0": {"nearest_atoms_Å": {"Al": [2.21, 2.33, 2.47, 2.5], "N": [2.73]}, "guest_off_its_site_Å": 0.71, "largest_move_of_a_host_atom_Å": 0.94, "the_cell's_moment_μB": 0, "highest_filled_orbital": {"eV": 3.31, "percent_on_the_guest": 12}, "lowest_empty_orbital": {"eV": 5.52, "percent_on_the_guest": 7}}, "-1": {"nearest_atoms_Å": {"Al": [2.16, 2.39, 2.39, 2.55]}, "guest_off_its_site_Å": 0.81, "largest_move_of_a_host_atom_Å": 1.0, "the_cell's_moment_μB": 1, "moment_on_the_guest_μB": 0.06, "highest_filled_orbital": {"eV": 4.07, "percent_on_the_guest": 6}, "lowest_empty_orbital": {"eV": 5.39, "percent_on_the_guest": 6}}}}, "DD-RSH-CAM": {"moments_and_shares": "Hirshfeld's and Voronoi's, in our DFT code", "nearest_atoms_of_the_replaced_atom_Å": {"Al": [1.93, 1.93, 1.93, 1.96]}, "by_charge": {"+2": {"nearest_atoms_Å": {"Al": [2.34, 2.35, 2.35, 2.64]}, "guest_off_its_site_Å": 0.07, "largest_move_of_a_host_atom_Å": 0.75, "the_cell's_moment_μB": 0, "highest_filled_orbital": {"eV": -0.18, "percent_on_the_guest": 0}, "lowest_empty_orbital": {"eV": 6.73, "percent_on_the_guest": 1}}, "0": {"nearest_atoms_Å": {"Al": [2.2, 2.34, 2.48, 2.51], "N": [2.72]}, "guest_off_its_site_Å": 0.72, "largest_move_of_a_host_atom_Å": 0.94, "the_cell's_moment_μB": 0, "highest_filled_orbital": {"eV": 3.55, "percent_on_the_guest": 12}, "lowest_empty_orbital": {"eV": 6.45, "percent_on_the_guest": 7}}, "-1": {"nearest_atoms_Å": {"Al": [2.15, 2.39, 2.4, 2.56]}, "guest_off_its_site_Å": 0.81, "largest_move_of_a_host_atom_Å": 1.0, "the_cell's_moment_μB": 1, "moment_on_the_guest_μB": 0.07, "highest_filled_orbital": {"eV": 4.33, "percent_on_the_guest": 6}, "lowest_empty_orbital": {"eV": 6.31, "percent_on_the_guest": 6}}}}}, "structure": {"host": {"relaxed_in": "r²SCAN", "relaxed_by": "our DFT code", "cell": {"a": 10.037, "b": 6.322, "c": 7.426, "beta": 132.42}, "sites": [["Sc", "2a", 0, 0, 0], ["Al", "2a", 0.0914, 0, 0.6677], ["Al", "2a", 0.5068, 0, 0.0055], ["Al", "2a", 0.5827, 0, 0.6645], ["Al", "4b", 0.2545, 0.253, 0.5017], ["Al", "4b", 0.3413, 0.2476, 0.1728], ["N", "2a", 0.2063, 0, 1.0004], ["N", "2a", 0.2828, 0, 0.6684], ["N", "2a", 0.7005, 0, 0.0034], ["N", "2a", 0.7621, 0, 0.6476], ["N", "4b", 0.0329, 0.2643, 0.1804], ["N", "4b", 0.4455, 0.2523, 0.5034]], "starting_structure": "an ordered model of a disordered alloy, made by putting other elements into a structure from the Materials Project or the Crystallography Open Database and relaxing it with the learned potential PET-OMat"}, "defect_in_r²SCAN": {"supercell_vectors_Å": [[-5.012, 6.322, 5.48], [5.012, 6.322, -5.48], [-5.026, 6.322, -5.484]], "the_16_nearest_atoms_from_the_guest_by_charge_Å": {"+2": [["Al", 0.71, 0.0, -2.21], ["Al", 0.78, -1.89, 1.11], ["Al", 0.78, 1.89, 1.11], ["Al", -2.62, 0.0, 0.0], ["N", -2.51, 0.0, -1.89], ["N", -2.57, -1.53, 1.0], ["N", -2.57, 1.53, 1.0], ["N", 0.17, 3.19, -0.02], ["N", 0.17, -3.18, -0.02], ["N", 0.03, -1.59, 2.77], ["Sc", 3.19, 0.0, -0.03], ["N", 0.03, 1.59, 2.77], ["N", 2.52, 0.0, -1.96], ["N", 0.02, 1.61, -2.78], ["N", 0.02, -1.61, -2.78], ["N", 2.59, 1.67, 0.97]], "+1": [["Al", 0.66, 0.0, -2.23], ["Al", 0.79, 1.9, 1.11], ["Al", 0.79, -1.9, 1.11], ["Al", -2.65, 0.0, 0.0], ["N", -2.55, 1.54, 1.0], ["N", -2.55, -1.54, 1.0], ["N", -2.52, 0.0, -1.89], ["Sc", 3.17, 0.0, -0.06], ["N", 0.03, 1.59, 2.76], ["N", 0.03, -1.59, 2.76], ["N", 0.17, 3.19, -0.02], ["N", 0.17, -3.19, -0.02], ["N", 2.45, 0.0, -2.06], ["N", -0.01, 1.62, -2.8], ["N", -0.01, -1.62, -2.8], ["N", 2.59, 1.72, 0.98]], "0": [["Al", -2.2, -0.02, 0.13], ["Al", 1.31, -0.02, -1.92], ["Al", 1.53, 1.54, 1.16], ["Al", 1.54, -1.58, 1.16], ["N", -2.02, -0.02, -1.82], ["N", -2.1, 1.53, 1.18], ["N", -2.09, -1.56, 1.17], ["N", 0.65, 1.57, -2.64], ["N", 0.64, -1.61, -2.64], ["N", 0.86, 3.05, 0.16], ["N", 0.86, -3.08, 0.16], ["Sc", -1.25, 3.05, 0.16], ["Al", -1.3, 1.56, -2.62], ["N", 0.66, 1.55, 2.86], ["Sc", -1.25, -3.09, 0.16], ["Al", -1.31, -1.6, -2.62]], "-1": [["Al", -2.17, -0.05, 0.08], ["Al", 1.5, 0.02, -1.84], ["Al", 1.59, 1.48, 0.96], ["Al", 1.64, -1.61, 1.07], ["N", -1.96, -0.06, -1.89], ["N", -2.07, 1.5, 1.12], ["N", -2.06, -1.61, 1.1], ["N", 0.92, 3.05, 0.09], ["N", 0.75, -1.59, -2.67], ["N", 0.73, 1.53, -2.73], ["N", 0.75, 1.51, 2.74], ["Sc", -1.18, 3.0, 0.08], ["N", 0.95, -3.11, 0.09], ["N", 0.74, -1.64, 2.78], ["Al", -1.21, 1.51, -2.7], ["Sc", -1.17, -3.11, 0.08]]}}}, "notes": {"on all the methods": ["Charges from +2 to −4 were calculated, in a supercell of 64 atoms whose images lie 9.8 Å apart. There, at one mean-value k-point, away from Γ, VASP relaxed 140 defect structures with PBEsol, and then, with r²SCAN, the best at each charge that the defect held. A relaxation stops, often at its first step in the second functional, once it is predicted to gain under 4 meV more in the first or 8 meV in the second (16 after its first step), and that gain is counted. One that runs out of steps may have up to 50 meV left. The size correction (after Kumagai and Oba) uses a static permittivity of 8.4 to 10.1 by axis. Of the structures in PBEsol, 40 began from random distortions on the reported site, at charges of +2, 0, −1 and −2. Where PBEsol left other forms near the best there, the lowest few were relaxed in r²SCAN too. Last, two in PBEsol began from the best structure of a nearby charge. That stage found no clearly lower state that is counted. Since the first supercell's size can decide between close structures, four more of them, at charges of 0, −1 and −2, were relaxed in r²SCAN in a larger one too. No clearly lower state came of that. Each of three sites of N had its own search through the charges. The numbers here are for the site N3, on which the defect costs least in PBEsol at a charge of +2. Of the six sites that N has, only three were calculated.", "The levels on the other sites are only for information, and are from r²SCAN's energies in the first supercell, counted from HSE06's valence-band top. On N4 it costs 1.04 eV more in mid-gap, and has (+2/+1) at 3.72 eV; (+1/−1) unsettled at 4.72 eV. On N5 it costs 1.27 eV more in mid-gap, and has (+2/+1) at 4.05 eV; (+1/0) at 4.05 eV; (0/−1) at 4.57 eV.", "At a charge of −1 and −2 the larger supercell changed the energy by far more than is usual, so the two cells may have relaxed to different structures, and the energies and levels there are less sure.", "Only the nearest neighbours are listed, so longer bonds may be left out.", "An element's sites are numbered in the order in which the structure lists them.", "Every value leaves out spin–orbit coupling, which in r²SCAN hardly changes the host's gap.", "The host was relaxed with its symmetry kept. On a coarser k-mesh that both codes took, VASP's gap with the supercell's PAW files differs from our DFT code's in HSE06 by −0.011 eV (−0.2%), and in DD-RSH-CAM by −0.051 eV (−0.8%). The conduction-band bottom is set by our DFT code's gap, so depths below it from VASP's cells would change by as much against VASP's own.", "DD-RSH-CAM's share of exact exchange comes from the electronic permittivity in r²SCAN, and wasn't made self-consistent. Fitted to the screening in the random-phase approximation on r²SCAN's bands, its inverse range is 1.42 Å⁻¹.", "The search can still miss a lower structure. In 91 settled defects of a random sample, twelve further random starting structures at each charge that they held lowered the least energy at some Fermi level by over 0.1 eV in 11, in r²SCAN's first supercell. The median of those falls was 0.4 eV (17% of the gap), and the largest 1.9 eV. Counting unstable charges too, 27 of 424 states fell by over 0.1 eV. This record's values include no such further random structures.", "To scale any error here, 0.1 eV is 1.9% of this crystal's gap in HSE06. The tests and other runs of ours that the methods' notes cite mostly used earlier builds of the programs."], "on r²SCAN": ["Aligned by the mean electrostatic potential, HSE06's valence-band top lies 0.62 eV below r²SCAN's, and its conduction-band bottom 0.05 eV above r²SCAN's, whose gap is 4.67 eV with the supercell's settings. Unless it is said below, a deep level stays put while those edges move, so its depth changes by that edge's shift.", "With r²SCAN, VASP also relaxed the states that are stable or nearly so in a larger supercell, of 128 atoms whose images lie 11.9 Å apart, and corrected them likewise. That changed their energies by −0.09 eV at +2, +0.31 eV at +1 with the electron trapped, +0.34 eV at 0, +0.55 eV at −1 and +0.79 eV at −2. The results include those changes, while the structures are the first cell's. Any other charge takes the change of the nearest one that was repeated without a trapped carrier. Counting from the valence-band top, the first cell alone gave (+2/+1) at 4.20 eV; (+1/−1) unsettled at 5.01 eV; (−1/−2) at 5.30 eV. A still larger cell might move (+2/+1) and (0/−1) by up to as much again, either way.", "At the level (+2/+1) the electron is localised on a single Sc (one with 1 Cl and 4 N neighbours). Its energy is taken from the orbital that it fills, in the distorted cell with that orbital empty, since r²SCAN would spread it out, and moves with the conduction-band bottom from r²SCAN to HSE06. The level (+1/0) isn't settled, since if the localised electron comes out too deep, it comes out too near the conduction band. The crossing (+2/0) doesn't depend on that, and lies 4.82 eV above the valence-band top.", "At a charge of +2, it has 4 Al at 2.32 to 2.62 Å and 1 Sc at 3.19 Å, where N had 4 Al at 1.93 to 1.95 Å and 1 Sc at 3.02 Å, and one Al atom has moved 0.7 Å away from the defect's site. At a charge of 0, it has 4 Al at 2.20 to 2.49 Å, where N had 4 Al at 1.93 to 1.95 Å, and lies 0.7 Å off the site, and one Al atom has moved 0.9 Å away from the defect's site. At a charge of −1, with one unpaired electron, it has 4 Al at 2.17 to 2.54 Å, where N had 4 Al at 1.93 to 1.95 Å, and lies 0.8 Å off the site, and one Al atom has moved 1.0 Å away from the defect's site. At a charge of +1 the defect has the localised electron. 82% of its orbital is on one Sc. The Sc's 4 bonds to N, of 2.04 to 2.13 Å, lengthen by between 0.06 and 0.12 Å, and its bond to Cl, of 3.19 Å, shortens by 0.02 Å.", "These energies put the crystal 84 meV per atom above its competing phases of other formulas, so it is taken as level with them, which narrows the chemical potentials' range or fixes them.", "At a charge of +1 the defect can capture a hole from the valence-band top, which frees 4.60 eV. The atoms then move, by 1.0 amu^½ Å in mass-weighted distance, and give 0.64 eV to phonons, so the emission peaks at 3.96 eV. That relaxation includes its change of −0.06 eV from the first supercell to the larger one in r²SCAN, since that cell changed the two charges' energies unequally. Of the first supercell's 0.70 eV, 0.21 eV is the correction for the cell's size, mostly for the ions' polarisation beyond it. The motion and its forces are only those within the cell. By the forces that set off that motion, the phonons' mean energy is 84 meV, and so the Huang–Rhys factor is 7.6. That makes the band 0.55 eV wide at half its height in the cold, and 0.57 eV at 300 K. The two states' parabolas cross 6.2 eV up, which is the classical barrier to capture without light. Any error in HSE06's gap passes into these energies. Stiff modes rule the phonons' mean energy, so the Huang–Rhys factor is a lower bound. The hole is taken from its band's edge, though by this method it first traps itself in this crystal, by 0.40 eV, which would lower the zero-phonon line by as much. In our tests of an earlier version of this method in GaN, emission peaks were 0.15 to 0.9 eV too low, or 4 to 26% of its gap.", "These numbers aren't settled, and are only for information. Counted from the valence-band top, the runs put the level (+1/0) at 5.05 eV.", "With the Fermi level at the valence-band top, the formation energy is 29.03 eV at a charge of −4. By these runs that charge is never stable, and in a larger cell the defect may not keep it.", "Cl₂ and N₂ are taken as no richer than at 1000 K and 1 bar, and all else is at 0 K. With the Fermi level less than 1.76 eV above the valence-band top its energy is below zero, so it would form until it had pushed the Fermi level back. No growth is in equilibrium with so unstable a crystal. ", "The supercell's shape and volume were held, and the strain around this Cl reaches its images, so the formation energies may be too high or too low.", "The charges +1 and 0 are stable by 0.22 eV at most, which is within this method's error, so they may not all be stable. HSE06 often makes so wide a gap too narrow, by a few tenths of an eV or, in the widest, by over 2 eV, so levels may lie further from one edge or both than is given, and one just inside the true gap may be missed. The edges' error also passes into the formation energies of charged states, and of those with a shallow or localised carrier.", "The chemical potentials rest on energies at 0 K in r²SCAN, by our DFT code, of the elements, the host and any competing phases, each relaxed within its symmetry and searched for lower magnetic states in small cells. Those phases were picked from lists of known and predicted crystals by earlier calculations and learned potentials' estimates, so one may have been missed. Unmeasured cells that seem to be only the host with a little of the guest weren't counted."], "on HSE06": ["Our DFT code then relaxed the perfect cell and eight of the defect's structures in HSE06, on the same lattice. The perfect cell's atoms moved by up to 0.01 Å, which gained 0.01 eV, and the defect's structures were given the same moves beforehand. The valence-band top and the gap of 5.35 eV are HSE06's by our DFT code for the crystal's own cell, whose atoms were relaxed likewise, but on a k-mesh and with its symmetry kept. That hardly changed the gap.", "At each structure's end our DFT code searched for a lower electronic state, with the net spin free. The atoms were held in that search, so it can miss a state that is lower only once they have moved. For the states that count it found none more than 0.03 eV lower.", "With r²SCAN, VASP also relaxed the states that are stable or nearly so in a larger supercell, of 128 atoms whose images lie 11.9 Å apart, and corrected them likewise. That changed their energies by −0.09 eV at +2, +0.31 eV at +1, +0.34 eV at 0, +0.55 eV at −1 and +0.79 eV at −2. HSE06 wasn't run in that cell, and its energies at those charges are given the same changes. A still larger cell might move a level by up to as much again, either way. Any other charge takes the change of the nearest one that was repeated without a trapped carrier. Where its own electron is spread and not trapped, that state takes the change of the one without it.", "As the Fermi level rises through the gap, the defect's charge goes from +2 to 0, then −1. (+2/0) lies 4.74 eV above the valence-band top and 0.60 eV below the conduction-band bottom. It takes more than one electron at once (negative U), and there the charge +1 lies 0.43 eV higher. (0/−1) lies 5.22 eV above the valence-band top and 0.12 eV below the conduction-band bottom.", "Counting from the valence-band top, the study from r²SCAN's energies, in the same gap, has (+2/+1) at 4.60 eV; (+1/0) unsettled at 5.05 eV; (0/−1) at 5.21 eV. That study's energy at a charge of +1 isn't plain r²SCAN's, whose self-interaction tends to spread a carrier. The trapped electron's energy is taken from its orbital, as calculated in the same structure without that carrier.", "At a charge of +2, it has 4 Al at 2.34 to 2.62 Å and 1 Sc at 3.20 Å, where N had 4 Al at 1.93 to 1.95 Å and 1 Sc at 3.02 Å, and one Al atom has moved 0.7 Å away from the defect's site. At a charge of 0, it has 4 Al at 2.21 to 2.50 Å, where N had 4 Al at 1.93 to 1.95 Å, and lies 0.7 Å off the site, and one Al atom has moved 0.9 Å away from the defect's site. At a charge of −1, with one unpaired electron and 50% of the atoms' spin on one Sc and three Al, it has 4 Al at 2.16 to 2.55 Å, where N had 4 Al at 1.93 to 1.95 Å, and lies 0.8 Å off the site, and one Al atom has moved 1.0 Å away from the defect's site.", "The defect's own relaxation in HSE06 gained 0.01 eV at +2, 0.01 eV at +1, 0.01 eV at 0, 0.01 eV at −1, 0.01 eV at −2, 0.01 eV at −3 and 0.01 eV at −4. With self-interaction taken out, the study in r²SCAN traps an electron 0.75 eV from the conduction-band bottom, at a charge of +1. Methods can differ by half an eV or more on such a carrier, even on one structure.", "The following capture's numbers are only for information, and aren't settled, since one of its two states isn't counted as stable. At a charge of 0 the defect can capture a hole from the valence-band top, which frees 4.32 eV. The atoms then move, by 2.8 amu^½ Å in mass-weighted distance, and give 1.26 eV to phonons, so the emission peaks at 3.06 eV. Of that relaxation, 0.25 eV is the correction for the cell's size, mostly for the ions' polarisation beyond it. The motion and its forces are only those within the cell. By the forces that set off that motion, the phonons' mean energy is 58 meV, and so the Huang–Rhys factor is 22. That makes the band 0.63 eV wide at half its height in the cold, and 0.71 eV at 300 K. The two states' parabolas cross 1.8 eV up, which is the classical barrier to capture without light. Any error in HSE06's gap passes into these energies. This capture is at the level (+1/0), 4.32 eV above the valence-band top and 1.03 eV below the conduction-band bottom. That isn't among the levels above, since the state at a charge of +1 misses being stable by 0.43 eV where it comes nearest. In that state, with one unpaired electron and 63% of the atoms' spin on one Sc, one Cl and two Al, it has 4 Al at 2.31 to 2.42 Å, where N had 4 Al at 1.93 to 1.95 Å, and lies 0.4 Å off the site, and one Al atom has moved 0.8 Å away from the defect's site.", "HSE06 often makes so wide a gap too narrow, by a few tenths of an eV or, in the widest, by over 2 eV, so levels may lie further from one edge or both than is given, and one just inside the true gap may be missed."], "on DD-RSH-CAM": ["Our DFT code then relaxed the perfect cell and eight of the defect's structures in DD-RSH-CAM, on the same lattice. The perfect cell's atoms moved by up to 0.01 Å, which gained 0.01 eV, and the defect's structures were given the same moves beforehand. The valence-band top and the gap of 6.00 eV are DD-RSH-CAM's by our DFT code for the crystal's own cell, whose atoms were relaxed likewise, but on a k-mesh and with its symmetry kept. That hardly changed the gap. DD-RSH-CAM's share of exact exchange falls from 100% at short range to 22% at long range, which is the inverse of the crystal's electronic permittivity, and is half way between at 0.3 Å.", "At each structure's end our DFT code searched for a lower electronic state, with the net spin free. The atoms were held in that search, so it can miss a state that is lower only once they have moved. For the states that count it found none more than 0.03 eV lower.", "With r²SCAN, VASP also relaxed the states that are stable or nearly so in a larger supercell, of 128 atoms whose images lie 11.9 Å apart, and corrected them likewise. That changed their energies by −0.09 eV at +2, +0.31 eV at +1, +0.34 eV at 0, +0.55 eV at −1 and +0.79 eV at −2. DD-RSH-CAM wasn't run in that cell, and its energies at those charges are given the same changes. A still larger cell might move a level by up to as much again, either way. Any other charge takes the change of the nearest one that was repeated without a trapped carrier. Where its own electron is spread and not trapped, that state takes the change of the one without it.", "As the Fermi level rises through the gap, the defect's charge goes from +2 to 0, then −1. (+2/0) lies 5.33 eV above the valence-band top and 0.67 eV below the conduction-band bottom. It takes more than one electron at once (negative U), and there the charge +1 lies 0.43 eV higher. (0/−1) lies 5.80 eV above the valence-band top and 0.20 eV below the conduction-band bottom.", "Counting from the valence-band top, the study from r²SCAN's energies, in HSE06's gap of 5.3 eV, has (+2/+1) at 4.60 eV; (+1/0) unsettled at 5.05 eV; (0/−1) at 5.21 eV. That puts (+2/+1) 0.75 eV and (0/−1) 0.14 eV below HSE06's conduction-band bottom. That study's energy at a charge of +1 isn't plain r²SCAN's, whose self-interaction tends to spread a carrier. The trapped electron's energy is taken from its orbital, as calculated in the same structure without that carrier.", "At a charge of +2, it has 4 Al at 2.34 to 2.64 Å and 1 Sc at 3.19 Å, where N had 4 Al at 1.93 to 1.96 Å and 1 Sc at 3.02 Å, and one Al atom has moved 0.8 Å away from the defect's site. At a charge of 0, it has 4 Al at 2.20 to 2.51 Å, where N had 4 Al at 1.93 to 1.96 Å, and lies 0.7 Å off the site, and one Al atom has moved 0.9 Å away from the defect's site. At a charge of −1, with one unpaired electron and 55% of the atoms' spin on three Al, one Sc and one Cl, it has 4 Al at 2.15 to 2.56 Å, where N had 4 Al at 1.93 to 1.96 Å, and lies 0.8 Å off the site, and one Al atom has moved 1.0 Å away from the defect's site.", "The defect's own relaxation in DD-RSH-CAM gained 0.01 eV at +2, 0.01 eV at +1, 0.02 eV at 0, 0.03 eV at −1, 0.02 eV at −2, 0.02 eV at −3 and 0.03 eV at −4. With self-interaction taken out, the study in r²SCAN traps an electron 0.75 eV from the conduction-band bottom, at a charge of +1. Methods can differ by half an eV or more on such a carrier, even on one structure.", "The following capture's numbers are only for information, and aren't settled, since one of its two states isn't counted as stable. At a charge of 0 the defect can capture a hole from the valence-band top, which frees 4.90 eV. The atoms then move, by 2.7 amu^½ Å in mass-weighted distance, and give 1.28 eV to phonons, so the emission peaks at 3.62 eV. Of that relaxation, 0.26 eV is the correction for the cell's size, mostly for the ions' polarisation beyond it. The motion and its forces are only those within the cell. By the forces that set off that motion, the phonons' mean energy is 59 meV, and so the Huang–Rhys factor is 22. That makes the band 0.64 eV wide at half its height in the cold, and 0.72 eV at 300 K. The two states' parabolas cross 2.6 eV up, which is the classical barrier to capture without light. Any error in DD-RSH-CAM's gap passes into these energies. This capture is at the level (+1/0), 4.90 eV above the valence-band top and 1.10 eV below the conduction-band bottom. That isn't among the levels above, since the state at a charge of +1 misses being stable by 0.43 eV where it comes nearest. In that state, with one unpaired electron and 62% of the atoms' spin on one Sc, one Cl and two Al, it has 4 Al at 2.31 to 2.43 Å, where N had 4 Al at 1.93 to 1.96 Å, and lies 0.4 Å off the site, and one Al atom has moved 0.8 Å away from the defect's site."]}, "run_times": ["HSE06 single point, with a search for lower states, in our DFT code, 2 runs (64 atoms): 113 to 228 s each on 8 vCPUs (AMD EPYC, Intel Xeon).", "HSE06 relaxation, with a search for lower states, in our DFT code, 9 runs (64 atoms): 65 to 671 s each on 8 vCPUs (AMD EPYC, Intel Xeon).", "HSE06 band edges of the host in our DFT code (16 atoms): 15 s on 16 vCPUs (AMD EPYC).", "HSE06 relaxation of the host's own cell in our DFT code (16 atoms): 73 s on 8 vCPUs (Intel Xeon).", "HSE06 band edges of the host in our DFT code (16 atoms): 43 s on 8 vCPUs (AMD EPYC).", "DD-RSH-CAM single point, with a search for lower states, in our DFT code, 2 runs (64 atoms): 198 to 317 s each on 8 vCPUs (AMD EPYC, Intel Xeon).", "DD-RSH-CAM relaxation, with a search for lower states, in our DFT code, 9 runs (64 atoms): 95 to 1,134 s each on 8 vCPUs (AMD EPYC, Intel Xeon).", "DD-RSH-CAM band edges of the host in our DFT code (16 atoms): 23 s on 16 vCPUs (AMD EPYC).", "DD-RSH-CAM relaxation of the host's own cell in our DFT code (16 atoms): 127 s on 8 vCPUs (Intel Xeon).", "DD-RSH-CAM band edges of the host in our DFT code (16 atoms): 192 s on 8 vCPUs (Intel Xeon).", "HSE06 single point of a reference in our DFT code, 2 runs (2 atoms): 6 to 8 s each on 8 vCPUs (AMD EPYC).", "r²SCAN single point, with a search for lower states, in our DFT code, 5 runs (64 atoms): 20 to 119 s each on 8 vCPUs (AMD EPYC, Intel Xeon).", "r²SCAN single point of a reference in our DFT code, 2 runs (2 atoms): 3 to 5 s each on 8 vCPUs (AMD EPYC).", "G₀W₀ of the host in our DFT code (16 atoms): 19 s on 16 vCPUs (AMD EPYC).", "G₀W₀ of a doped supercell in our DFT code (64 atoms): 31 s on 16 vCPUs (Intel Xeon)."]}